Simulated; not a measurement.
{"formula": "Y3NiAg", "space_group": "C2/m", "property": "plasma frequency and Fermi velocity", "method": {"name": "r²SCAN", "program": "The DFT code and BoltzTraP2 26.3.1", "known_error": "In our tests on 28 metals, its plasma frequencies missed the measured ones by 13% in the median and were mostly too high, most of all in the magnets Fe and FeSn, at 1.7 and 2.6 times the measured."}, "notes": ["BoltzTraP2 interpolated the bands from 1784 irreducible k-points. The sums over the Fermi surface are at 300 K, without spin–orbit coupling. The plasma frequency is Drude's, unscreened. All electrons are taken to have one mean free path λ, which isn't calculated. Correlations that make electrons heavier are left out.", "These are the figures of the magnetic order that is given, and can change much with that order."], "caution": "The crystal's structure or ground state is in some doubt; see the notes after the results.", "values": {"plasma_frequency_eV": 2.49, "rms_fermi_velocity_1e5_m_per_s": 2.61, "resistivity_times_mean_free_path_1e-16_ohm_m2": 22.6, "lowest_plasma_frequency_eV": 1.94, "highest_plasma_frequency_eV": 3.17, "resistivity_times_mean_free_path_along_best_axis_1e-16_ohm_m2": 15.3, "resistivity_times_mean_free_path_along_worst_axis_1e-16_ohm_m2": 34.6, "spin_polarisation_of_current_percent": -11}, "structure": {"cell": {"a": 10.175, "b": 6.471, "c": 8.458, "beta": 117.22}, "sites": [["Y", "4i", 0.0327, 0, 0.2271], ["Y", "4i", 0.2891, 0, 0.6835], ["Y", "4i", 0.3199, 0, 0.126], ["Ni", "4g", 0, 0.3072, 0], ["Ag", "4h", 0, 0.286, 0.5]], "relaxed_in": "r²SCAN", "starting_structure": "a calculated one from the Alexandria database"}, "ground_state": {"method": "r²SCAN", "program": "dft", "energy_above_hull_meV_per_atom": 64, "magnetic_order": "ferromagnetic", "kind_of_order_is_decided_in_this_method": false}, "notes_on_the_results": {"notes": ["The plasma frequency is 3.17 eV along b, 2.19 at 18° from the normal to the bc plane and 1.94 at 18° from c, with a root mean square of 2.49.", "The resistivity times λ is 15.3 × 10⁻¹⁶ Ω m² along b, 26.0 at 9° from the normal to the bc plane and 34.6 at 9° from c, with a harmonic mean of 22.6.", "The mean plasma frequency is 1.66 eV for the majority spin and 1.85 eV for the minority spin, which add in squares. In these sums the two spins have 0.50 and 0.36 states per eV and atom, with root-mean-square velocities of 2.29 and 2.99 × 10⁵ m/s. With one relaxation time, the current's spin polarisation is 11%, in favour of the minority spin.", "The remaining notes are on the crystal's structure and ground state.", "The magnetic order is undecided, since a rougher run with opposed spins, which are slight within the atomic spheres, ended near or below parallel spins and wasn't followed up. DFT often gives a metal weak moments that the real one lacks, so this one's may not be real."]}, "run_times": {"this_property": ["r²SCAN single point with band energies, 9 runs (10 atoms, 384 k-points, spin-polarised): from 47 s (bands at 85 k-points) to 72 s (bands at 595 k-points) on 16 vCPUs (AMD EPYC), summing to 8.9 min.", "BoltzTraP2, band interpolation and Boltzmann transport, 4 runs (10 atoms): from 4 s (16 bands, 85 irreducible k-points) to 18 s (17 bands, 1,784 irreducible k-points) on 4 vCPUs (AMD EPYC), summing to 32 s.", "Together these used 2.4 vCPU-hours."]}}